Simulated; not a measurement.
{"property": "hyperfine couplings of a paramagnetic defect, as ESR and ENDOR would see them", "host": "zinc-blende GaAs", "formula": "GaAs", "defect": "Cu on a site of Ga next to an interstitial H", "symbol": "Cu_Ga–H_i", "charge": 0, "spin_S": "1/2", "method": "HSE06 in the plane-wave PAW program VASP 6.6.1 (a patched build), in a supercell at a fixed spin. The starting structure and the spin came from an earlier search over sites, shapes and spins, in r²SCAN and HSE06 in our DFT code.", "no_result": "Its calculation didn't finish. So it has no couplings here, which says nothing of the real defect's.", "run_times": ["an HSE06 relaxation and hyperfine couplings in VASP, with no result as it passed its time limit: 60,004 s on 32 vCPUs (Intel Xeon)."]}